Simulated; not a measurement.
{"formula": "C5H7CdCl2N3O3", "space_group": "P-1", "property": "spin–orbit splittings at the band edges", "method": {"name": "r²SCAN with spin–orbit coupling", "program": "dft", "known_error": "In our tests on 11 semiconductors with no atom heavier than tellurium, r²SCAN's split-off energies were typically 5% under the measured ones (in Carrier and Wei, arXiv:cond-mat/0403409), while its gaps are usually too narrow, and its spin splittings have had only one test against measurement (Sakano et al., arXiv:1205.3005)."}, "notes": ["The bands, and so the gap, were made self-consistent with spin–orbit coupling, with no atom moved.", "The crystal has an inversion, which with time reversal keeps every level twofold, so no band's spins are split.", "Coordinates of k are in the reciprocal axes of the conventional cell.", "The remaining notes are on the crystal's structure and ground state.", "The gap in r²SCAN+rVV10 is typically 20 to 30% too narrow, by our tests."], "values": {"r²SCAN_gap_without_the_coupling_eV": 2.45, "r²SCAN_gap_with_the_coupling_eV": 2.45, "valence_top_at": "near k = (0.33, −0.33, 0.17)", "conduction_bottom_at": "near k = (0.33, 0.17, 0)", "valence_spin_splitting_meV": 0, "valence_spin_splitting_coefficient_α_eV_Å": 0, "conduction_spin_splitting_meV": 0, "conduction_spin_splitting_coefficient_α_eV_Å": 0}, "structure": {"cell": {"a": 6.891, "b": 7.599, "c": 9.967, "alpha": 98.16, "beta": 98.75, "gamma": 110.4}, "sites": [["Cd", "2i", 0.2297, 0.0104, 0.4208], ["C", "2i", 0.1618, 0.9299, 0.1012], ["C", "2i", 0.3099, 0.5438, 0.7732], ["C", "2i", 0.3476, 0.1202, 0.1425], ["C", "2i", 0.4148, 0.6323, 0.6798], ["C", "2i", 0.4497, 0.2105, 0.0417], ["O", "2i", 0.0722, 0.8623, 0.1935], ["O", "2i", 0.1109, 0.8505, 0.9744], ["O", "2i", 0.2155, 0.4689, 0.1038], ["N", "2i", 0.3782, 0.6247, 0.9087], ["N", "2i", 0.3883, 0.1424, 0.9061], ["N", "2i", 0.4181, 0.2007, 0.2755], ["H", "2i", 0.0834, 0.3503, 0.0753], ["H", "2i", 0.1719, 0.4107, 0.7445], ["H", "2i", 0.2181, 0.5409, 0.1927], ["H", "2i", 0.2562, 0.0201, 0.873], ["H", "2i", 0.2975, 0.5599, 0.9829], ["H", "2i", 0.3631, 0.5734, 0.5695], ["H", "2i", 0.4621, 0.209, 0.8359], ["Cl", "2i", -0.0054, 0.2132, 0.4419], ["Cl", "2i", 0.45, 0.7816, 0.3768]], "relaxed_in": "r²SCAN+rVV10", "starting_structure": "a measured one from the Crystallography Open Database"}, "ground_state": {"method": "r²SCAN+rVV10", "program": "dft", "energy_above_hull_meV_per_atom": 142, "magnetic_order": "none"}, "notes_on_the_results": {"notes": ["Without the coupling, neither edge is a threefold level that lies clear of the other bands, so no split-off energy is given."]}, "run_times": {"this_property": ["r²SCAN single point, 2 runs (42 atoms): 9 s (24 k-points) and 20 s (96 k-points) on 16 vCPUs (AMD EPYC).", "r²SCAN single point with band energies, 3 runs (42 atoms, 24 k-points): from 17 s (bands at 45 k-points) to 22 s (bands at 108 k-points) on 16 vCPUs (AMD EPYC), summing to 58 s.", "r²SCAN+SOC single point with band energies (42 atoms, 24 k-points, with a search for the band edges over many further k-points): 53 s on 16 vCPUs (AMD EPYC).", "Together these used 37 vCPU-minutes."]}}